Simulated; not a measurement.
{"formula": "Sr2MnRh3As4", "space_group": "P-4m2", "property": "Bader charges", "method": {"name": "r²SCAN, with Bader's analysis of the density", "program": "our DFT code", "known_error": "In our tests on over 100 crystals, our DFT code's and VASP's mean charges of an element differed by 0.01 e in the median, and by about 0.3 e at most, in perchlorates, where our DFT code's match a calculation with all the electrons."}, "notes": ["Sites are numbered by element in the order of the structure's list, and are given only where an element's atoms differ by 0.05 e or more.", "A Bader charge is not an oxidation state: in a salt it's usually smaller, and in an alloy it also counts how the atoms share the space.", "Our own script averages the atoms' charges, and gives any maximum of the density on a bond between two like atoms of a non-metal or metalloid to those atoms.", "Electrons between the atoms, as in an electride, count as an atom's unless the density has a maximum there.", "The remaining notes are on the crystal's structure and ground state.", "r²SCAN can give a metal moments that are too large, or that the real one lacks, and can choose the wrong order."], "structure": {"cell": {"a": 4.349, "c": 10.158}, "sites": [["Sr", "2g", 0, 0.5, 0.2579], ["Mn", "1a", 0, 0, 0], ["Rh", "1b", 0.5, 0.5, 0], ["Rh", "2g", 0, 0.5, 0.6123], ["As", "1c", 0.5, 0.5, 0.5], ["As", "1d", 0, 0, 0.5], ["As", "2g", 0, 0.5, 0.863]], "relaxed_in": "r²SCAN", "starting_structure": "a calculated one from the Alexandria database"}, "values": {"mean_charges_e": {"Sr": 1.4, "Mn": 0.77, "Rh": -0.5, "As": -0.51}, "charges_of_unlike_sites_e": {"As1": -0.2, "As2": -0.18, "As3": -0.84}, "mean_basin_volumes_Å3": {"Sr": 17.7, "Mn": 13.8, "Rh": 19.9, "As": 20.8}}, "ground_state": {"method": "r²SCAN", "program": "our DFT code", "energy_above_hull_meV_per_atom": 76, "magnetic_order": "antiferromagnetic"}, "run_times": {"this_property": ["Our DFT code, r²SCAN single point with Bader charges (20 atoms, 240 k-points, spin-polarised): 80 s on 16 vCPUs (AMD EPYC)."]}}